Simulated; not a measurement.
{"material": "amorphous SiO₂/largely crystalline HfO₂ with an oxide layer of 75% Mg and 25% Ca", "family": "dipole layers between amorphous silica and largely crystalline hafnia", "design": {"dopant": "Mg", "codopant": "Ca", "share": 25}, "added_cations_1e14_per_cm2": {"Ca": 1.81, "Mg": 5.44}, "method": "Learned potentials made this structure. NEP89 quenched the two films, and PET-MAD relaxed them, and then, with every mass set to 25 u, melted the middle of the stack at 5000 K, held it at 3200 K for 4.5 ps, cooled it to 1400 K in 9 ps and then to 100 K, and relaxed it. r²SCAN at 500 eV (PAW, Γ point, dipole correction) then relaxed it for up to 12 steps, towards 0.12 eV/Å. Atoms tagged 0 stayed where the potentials put them, and those tagged 2 moved as one body. The undoped stacks' and crystalline oxides' values were calculated beforehand in the DFT code, with the same PAW files. A threshold shift is the vacuum step of a blank, which is the same stack with a layer of HfO₂, less this stack's.", "check_against_measurements": "This method missed its check: for six elements, differences between mean shifts were 0.32 V off, where 0.25 was allowed and predicting no change gives 0.44. That supports a large change's direction, and not its size. The other quantities are unchecked. No measured shift was compared for Ca.", "limits": "There is no silicon channel, gate metal or fixed charge, and the layer was put at the interface by hand. The potentials have no explicit long-range electrostatics. PET-MAD's energies favour large dipoles more than r²SCAN's do, so it probably exaggerates differences between layers. The slab's free faces can set its gap. The melt's height is fixed by an assumed volume for each oxide, which the added thickness mostly repeats.", "note": "This is one small glass. Its step scatters from glass to glass by 0.6 to 1.2 V, depending on the layer, so only the mean of many is a prediction. A state's shares are as the DFT code divides it among the atoms, and another division would give other shares.", "zero_of_the_shifts": "The blank only adds HfO₂ to HfO₂, which should shift nothing, yet its vacuum step lies 0.26 ± 0.05 V from that of the stack with no layer, for an unknown cause. So the zero of these shifts is unsure by about that much, and those from the blank were mostly more negative than the measured ones.", "threshold_shift_of_all_cells_V": {"mean": -0.391, "standard_error": 0.074, "cells": 128, "mean_from_the_stack_with_no_layer": -0.126}, "r2SCAN": {"vacuum_step_hafnia_less_silica_eV": -0.444, "slab_gap_eV": 4.184, "highest_filled_state_shares": {"O": 0.94, "Si": 0.0, "Hf": 0.03, "Ca": 0.01, "Mg": 0.02}, "lowest_empty_state_shares": {"O": 0.55, "Si": 0.05, "Hf": 0.33, "Ca": 0.03, "Mg": 0.04}, "threshold_shift_V": -0.29, "largest_force_left_eV_per_angstrom": 0.077, "dopants": {"Ca": {"effective_coordination_number": 5.24, "oxygen_bond_angstrom": 2.3, "share_of_its_oxygens_on_Si": 0.18, "share_of_its_oxygens_on_Hf": 0.91}, "Mg": {"effective_coordination_number": 4.24, "oxygen_bond_angstrom": 2.013, "share_of_its_oxygens_on_Si": 0.39, "share_of_its_oxygens_on_Hf": 0.83}}, "Si_O_Si_bridges": 43, "oxygens_on_one_Si": 10, "O_O_bonds": 0}, "structure_from_the_learned_potentials": {"cell_angstrom": [10.5, 10.5, 28.0], "elements": "O O Si O O O O O O O Si O O O Si Si O O Si Si O O Si Si O O Si O Si Si O Si Si Si Si Si O Si Si O Si O Si O O O O O Si O O O O O O Si O O O O O O O Si O O Si O O O O O O Hf Hf Hf O O O Hf O O O O O Hf O O O Hf Hf Hf O O O Hf O O O O O Hf O O O O O O O Hf O O O O Hf O Hf O O Hf Hf O O O Hf O O O O O Hf O Hf Hf Hf Hf O Hf O O O Hf O Hf O Ca Mg O Mg O Mg Mg O O O O O Mg Mg Ca", "tags": "1010001011010010111101101000001110001111111110101111000010000010000101112211222121112211111212222121121221212212111112122111222222211112111222211111111111111111", "positions_angstrom": [[8.329, 9.165, 9.854], [10.096, 2.97, 6.007], [1.379, 9.793, 11.193], [10.276, 7.886, 8.13], [8.275, 9.634, 7.487], [0.673, 5.413, 7.249], [8.179, 4.028, 10.392], [6.567, 9.819, 5.342], [1.134, 6.21, 9.67], [6.352, 1.139, 14.989], [7.968, 6.648, 6.356], [5.546, 6.43, 13.498], [10.433, 0.871, 7.552], [6.603, 4.826, 8.348], [6.23, 6.884, 12.154], [10.237, 1.318, 5.997], [1.172, 3.051, 13.303], [10.036, 1.087, 13.515], [7.812, 0.195, 10.352], [2.175, 5.503, 10.694], [8.426, 7.992, 5.5], [0.435, 5.232, 14.649], [5.377, 1.785, 11.068], [3.906, 7.888, 7.906], [3.425, 6.51, 10.874], [9.047, 0.356, 5.372], [1.273, 0.52, 8.382], [5.052, 3.951, 6.526], [8.095, 9.594, 5.874], [8.754, 8.41, 8.439], [5.8, 3.282, 10.591], [3.903, 8.052, 10.865], [3.124, 2.585, 9.646], [2.573, 0.771, 5.843], [4.541, 2.48, 6.977], [5.128, 10.182, 6.007], [2.775, 8.98, 11.69], [0.434, 1.901, 12.433], [5.014, 0.836, 14.059], [0.591, 1.206, 16.376], [6.688, 4.53, 10.004], [5.336, 8.143, 11.552], [1.552, 4.609, 13.597], [2.726, 4.085, 10.114], [1.498, 5.367, 12.156], [2.347, 10.496, 7.278], [3.766, 1.7, 10.848], [4.578, 6.407, 7.757], [9.225, 2.926, 9.851], [10.249, 2.655, 11.122], [6.343, 5.829, 10.891], [8.595, 1.427, 9.611], [7.896, 7.128, 7.925], [5.435, 1.147, 6.689], [3.135, 2.264, 6.181], [9.962, 4.317, 6.969], [6.229, 0.622, 10.277], [4.354, 2.448, 8.584], [2.32, 7.533, 7.667], [6.473, 6.124, 5.999], [8.878, 5.3, 6.246], [1.109, 0.936, 5.162], [4.011, 8.581, 9.353], [0.96, 6.769, 8.142], [9.624, 3.639, 8.416], [4.681, 8.892, 6.892], [5.628, 5.337, 7.15], [1.785, 1.922, 9.034], [3.78, 10.468, 5.083], [0.141, 8.924, 11.68], [8.134, 0.109, 11.941], [1.233, 9.941, 9.578], [5.804, 5.672, 20.906], [7.058, 2.17, 22.488], [2.464, 0.434, 16.607], [4.351, 2.118, 18.664], [8.527, 5.674, 21.093], [5.804, 2.17, 20.906], [5.766, 0.421, 22.863], [3.376, 7.53, 17.26], [5.765, 7.427, 22.862], [1.652, 0.807, 18.596], [1.448, 0.763, 11.855], [10.158, 8.932, 16.901], [0.512, 3.922, 22.854], [9.643, 7.422, 21.381], [7.347, 9.449, 17.624], [9.976, 7.537, 19.236], [1.746, 9.953, 14.934], [6.899, 2.943, 16.131], [0.58, 7.001, 15.708], [7.061, 9.169, 22.488], [6.921, 7.22, 18.736], [3.279, 2.173, 21.102], [5.807, 9.167, 20.904], [9.641, 3.922, 21.38], [0.512, 0.422, 22.855], [6.979, 4.392, 17.711], [8.528, 9.171, 21.094], [4.548, 4.012, 19.286], [8.4, 9.904, 14.464], [4.391, 7.425, 21.392], [3.65, 1.336, 14.76], [8.208, 7.42, 22.911], [2.953, 3.922, 22.914], [4.357, 7.428, 19.155], [5.765, 3.924, 22.863], [2.965, 4.626, 14.339], [8.206, 3.922, 22.906], [1.803, 9.171, 22.488], [9.649, 3.863, 19.34], [0.511, 7.422, 22.855], [10.28, 8.21, 14.313], [5.563, 1.574, 12.672], [5.734, 5.648, 18.555], [0.708, 3.929, 17.384], [0.106, 2.196, 18.277], [0.554, 5.666, 20.898], [8.328, 3.088, 14.748], [1.805, 5.67, 22.486], [7.06, 5.672, 22.487], [2.179, 9.165, 17.646], [4.568, 0.241, 19.316], [4.678, 9.103, 16.98], [9.642, 0.423, 21.382], [3.276, 9.175, 21.102], [2.952, 0.423, 22.917], [3.277, 5.674, 21.1], [0.551, 2.17, 20.9], [8.208, 0.421, 22.909], [4.392, 0.423, 21.393], [9.694, 0.425, 19.235], [10.289, 10.2, 15.246], [0.529, 9.463, 18.787], [5.795, 9.051, 18.717], [4.393, 3.924, 21.391], [1.609, 6.528, 17.598], [0.112, 5.546, 18.544], [4.746, 6.104, 16.836], [0.553, 9.167, 20.9], [8.524, 2.171, 21.094], [1.805, 2.172, 22.486], [2.951, 7.422, 22.915], [8.989, 8.882, 12.768], [5.367, 3.813, 15.361], [7.591, 2.612, 19.075], [4.66, 5.553, 14.882], [2.596, 7.412, 15.292], [3.579, 3.132, 15.391], [7.727, 7.472, 12.439], [8.014, 1.358, 13.709], [8.556, 7.865, 17.84], [4.848, 9.734, 13.951], [5.991, 1.886, 17.704], [8.878, 2.38, 17.247], [3.209, 2.28, 17.104], [9.567, 6.164, 16.921], [3.082, 8.885, 13.956], [9.829, 3.807, 15.832], [6.474, 9.382, 15.571]]}, "structure_after_r2SCAN": {"cell_angstrom": [10.5, 10.5, 28.0], "elements": "O O Si O O O O O O O Si O O O Si Si O O Si Si O O Si Si O O Si O Si Si O Si Si Si Si Si O Si Si O Si O Si O O O O O Si O O O O O O Si O O O O O O O Si O O Si O O O O O O Hf Hf Hf O O O Hf O O O O O Hf O O O Hf Hf Hf O O O Hf O O O O O Hf O O O O O O O Hf O O O O Hf O Hf O O Hf Hf O O O Hf O O O O O Hf O Hf Hf Hf Hf O Hf O O O Hf O Hf O Ca Mg O Mg O Mg Mg O O O O O Mg Mg Ca", "tags": "1010001011010010111101101000001110001111111110101111000010000010000101112211222121112211111212222121121221212212111112122111222222211112111222211111111111111111", "positions_angstrom": [[8.336, 9.165, 9.842], [10.096, 2.97, 6.007], [1.436, 9.781, 11.144], [10.276, 7.886, 8.13], [8.275, 9.634, 7.487], [0.673, 5.413, 7.249], [8.202, 4.042, 10.394], [6.567, 9.819, 5.342], [1.143, 6.211, 9.655], [6.417, 1.048, 14.875], [7.968, 6.648, 6.356], [5.633, 6.553, 13.482], [10.433, 0.871, 7.552], [6.603, 4.826, 8.348], [6.289, 6.898, 12.089], [10.237, 1.318, 5.997], [1.22, 3.012, 13.231], [10.078, 1.035, 13.399], [7.803, 0.198, 10.303], [2.205, 5.509, 10.648], [8.426, 7.992, 5.5], [0.488, 5.209, 14.527], [5.398, 1.76, 10.996], [3.906, 7.888, 7.906], [3.452, 6.522, 10.833], [9.047, 0.356, 5.372], [1.273, 0.52, 8.382], [5.052, 3.951, 6.526], [8.095, 9.594, 5.874], [8.754, 8.41, 8.439], [5.832, 3.251, 10.538], [3.952, 8.055, 10.824], [3.124, 2.582, 9.638], [2.573, 0.771, 5.843], [4.541, 2.48, 6.977], [5.128, 10.182, 6.007], [2.834, 8.983, 11.643], [0.476, 1.878, 12.355], [5.091, 0.767, 13.941], [0.698, 1.168, 16.179], [6.706, 4.512, 9.992], [5.407, 8.144, 11.455], [1.592, 4.576, 13.498], [2.76, 4.097, 10.068], [1.498, 5.348, 12.078], [2.347, 10.496, 7.278], [3.78, 1.697, 10.827], [4.578, 6.407, 7.757], [9.224, 2.925, 9.838], [10.276, 2.641, 11.068], [6.318, 5.795, 10.874], [8.577, 1.44, 9.574], [7.896, 7.128, 7.925], [5.435, 1.147, 6.689], [3.135, 2.264, 6.181], [9.962, 4.317, 6.969], [6.217, 0.59, 10.182], [4.354, 2.448, 8.584], [2.32, 7.533, 7.667], [6.473, 6.124, 5.999], [8.878, 5.3, 6.246], [1.109, 0.936, 5.162], [4.027, 8.612, 9.327], [0.96, 6.769, 8.142], [9.624, 3.639, 8.416], [4.681, 8.892, 6.892], [5.628, 5.337, 7.15], [1.782, 1.925, 9.028], [3.78, 10.468, 5.083], [0.202, 8.905, 11.596], [8.143, 0.113, 11.877], [1.271, 9.91, 9.534], [5.934, 5.642, 20.679], [7.189, 2.14, 22.261], [2.573, 0.385, 16.421], [4.419, 2.099, 18.476], [8.657, 5.644, 20.866], [5.935, 2.14, 20.678], [5.897, 0.391, 22.635], [3.462, 7.465, 17.082], [5.895, 7.396, 22.635], [1.764, 0.774, 18.386], [1.501, 0.762, 11.766], [10.258, 8.883, 16.72], [0.642, 3.892, 22.627], [9.773, 7.392, 21.154], [7.42, 9.437, 17.394], [10.07, 7.509, 19.026], [1.809, 9.882, 14.773], [6.952, 2.919, 15.935], [0.651, 7.002, 15.556], [7.191, 9.138, 22.261], [7.012, 7.202, 18.491], [3.409, 2.143, 20.875], [5.937, 9.137, 20.677], [9.771, 3.892, 21.153], [0.643, 0.391, 22.628], [7.088, 4.363, 17.484], [8.659, 9.141, 20.867], [4.658, 3.992, 19.066], [8.459, 9.847, 14.337], [4.521, 7.395, 21.165], [3.715, 1.265, 14.615], [8.338, 7.39, 22.684], [3.083, 3.892, 22.687], [4.46, 7.396, 18.946], [5.895, 3.894, 22.636], [3.034, 4.59, 14.17], [8.336, 3.892, 22.679], [1.934, 9.141, 22.26], [9.746, 3.815, 19.112], [0.641, 7.392, 22.628], [10.325, 8.166, 14.148], [5.635, 1.543, 12.581], [5.852, 5.611, 18.355], [0.796, 3.912, 17.156], [0.212, 2.168, 18.04], [0.685, 5.636, 20.671], [8.372, 3.076, 14.536], [1.935, 5.64, 22.259], [7.19, 5.642, 22.26], [2.278, 9.119, 17.452], [4.68, 0.208, 19.084], [4.749, 9.043, 16.748], [9.772, 0.393, 21.155], [3.407, 9.144, 20.875], [3.082, 0.392, 22.69], [3.407, 5.644, 20.873], [0.682, 2.14, 20.673], [8.338, 0.39, 22.682], [4.523, 0.393, 21.166], [9.804, 0.401, 19.004], [10.358, 10.172, 15.097], [0.631, 9.429, 18.586], [5.874, 9.03, 18.488], [4.523, 3.894, 21.164], [1.693, 6.499, 17.433], [0.189, 5.514, 18.345], [4.826, 6.04, 16.654], [0.684, 9.137, 20.673], [8.655, 2.141, 20.866], [1.936, 2.141, 22.259], [3.081, 7.392, 22.688], [9.036, 8.857, 12.646], [5.431, 3.762, 15.12], [7.707, 2.536, 18.849], [4.709, 5.519, 14.729], [2.675, 7.335, 15.115], [3.646, 3.082, 15.206], [7.81, 7.423, 12.3], [8.054, 1.312, 13.592], [8.649, 7.853, 17.637], [4.918, 9.675, 13.782], [6.056, 1.892, 17.514], [8.975, 2.334, 17.006], [3.281, 2.255, 16.92], [9.637, 6.141, 16.729], [3.163, 8.82, 13.84], [9.858, 3.815, 15.647], [6.538, 9.209, 15.34]]}, "run_times": ["melt and quench of 2 cells with the learned potential PET-MAD, 64 runs (160 atoms): 2,763 to 6,867 s each on 4 vCPUs (AMD EPYC).", "r²SCAN relaxation, 128 runs (160 atoms): 96 to 1,149 s each on 16 vCPUs (AMD EPYC, Intel Xeon).", "HSE06 single point, 4 runs (160 atoms): 396 to 776 s each on 16 vCPUs (AMD EPYC, Intel Xeon)."]}